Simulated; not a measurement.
{"series": "The residual resistivity of Al3Sc (L12) with Sc on sites of Al", "what_changes": "their number", "about": "These values are gathered from the members' own records, and the series may have further members that aren't given here. A pair of members is compared in the methods that have both. The methods disagree on it if two put it in opposite orders, each by more than any stated margin, and it's otherwise too close to tell if one is within that margin. Signs are counted likewise. A percentage is null where the mean size is within the margin. Agreement between methods doesn't show that they're right.", "quantities": [{"quantity": "the residual resistivity, in µΩ·cm", "methods_and_checks": ["The Kubo–Greenwood formula on plane-wave DFT in VASP, with our own extrapolation from an added scattering rate η to none, in three random supercells of about 200 sites, with their atoms at rest after relaxations by a learned potential and then PBEsol. The cells' scatter leaves a value unsure by several per cent or more, in all the methods alike, so close members' order is unsure. We didn't calculate whether a crystal would hold so much disorder. We compared about 680 of our results with about 3 defects for each 100 sites, in PBEsol, with the dilute limit by another method and program, which they needn't match exactly. In hosts with ample carriers, about 530 defects with no spin gave a median of 0.99 times that limit, with four fifths between 0.78 and 1.22 times, and all between 0.3 and 2.5. Another 70 weak scatterers, whose limit is under 5 µΩ·cm, gave 0.8 to 2.3 times, and 34 that were run with spin 0.2 to 1.9. In semimetals and other hosts with few carriers, 46 gave 0.1 to 3.3 times. That leaves out the cases that we call unresolved and ten whose guests lay in another place, and no larger amount was compared. The functionals share these errors, so their spread is no bound on them. This method narrowly passed its lab check on crystals. r²SCAN (or PBEsol, for three with moments) was off by a factor of 1.32 on average, where our limit for passing is 1.35, against the measured residual resistivities of 21 crystals with 2 to 26% of vacancies or solutes. It gave 0.6 to 1.3 times the measured value, but 3.5 times for one nitride whose perfect crystal is unstable. It put in the right order all ten pairs that differ only in amount, and whose measured values differ by over 20%. None had interstitials or exchanged atoms, and none was of NiAl, TiN, Ru, Mo, Rh or Ir."], "members": [{"member": "2.9 for each 100 of all its sites, which is 4% of its Al sites", "r²SCAN": 37.9, "PBEsol": 40.1, "LDA": 41.2}, {"member": "5.8 for each 100 of all its sites, which is 8% of its Al sites", "r²SCAN": 84.9, "PBEsol": 87.6, "LDA": 90.1}, {"member": "12.0 for each 100 of all its sites, which is 16% of its Al sites", "r²SCAN": 121.0, "PBEsol": 119.0, "LDA": 121.0}], "agreement": {"margin": 2.0, "all methods": {"on_each_member's_sign": {"agree": 3, "disagree": 0}, "on_each_pair's_order": {"agree": 3, "disagree": 0}}, "PBEsol against r²SCAN": {"on_each_member's_sign": {"agree": 3, "disagree": 0}, "on_each_pair's_order": {"agree": 3, "disagree": 0}, "mean_difference": 0.967, "mean_absolute_difference_as_percent_of_the_mean_size": 2.8, "mean_absolute_difference_in_changes_between_members_as_percent_of_their_mean_size": 5.7}, "LDA against r²SCAN": {"on_each_member's_sign": {"agree": 3, "disagree": 0}, "on_each_pair's_order": {"agree": 3, "disagree": 0}, "mean_difference": 2.83, "mean_absolute_difference_as_percent_of_the_mean_size": 3.5, "mean_absolute_difference_in_changes_between_members_as_percent_of_their_mean_size": 6.3}}}]}